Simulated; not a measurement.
{"formula": "Nb3SBr7", "space_group": "P3m1", "property": "point defect", "of": {"defect": "O on Br's site", "site": ["Br", "3d", 0.8308, 0.1692, 0.7324]}, "method": {"name": "HSE06 supercell at one k-point, with the atoms held where r²SCAN+rVV10 left them after a search in PBEsol, and corrected for its size", "program": "VASP 6.6.1, with our DFT code for the band gap and the permittivities, and pydefect 0.10.1 for the correction"}, "notes": ["Only the nearest neighbours are listed, so longer bonds may be left out."], "caution": "Some of these results are doubtful; see the notes after them.", "structure": {"cell": {"a": 7.114, "c": 6.32}, "sites": [["Nb", "3d", 0.1347, 0.8653, 0], ["S", "1a", 0, 0, 0.2729], ["Br", "1b", "1/3", "2/3", 0.7775], ["Br", "3d", 0.5017, 0.4983, 0.2283], ["Br", "3d", 0.8308, 0.1692, 0.7324]], "relaxed_in": "r²SCAN+rVV10", "starting_structure": "a calculated one from the Materials Project"}, "values": {"host_band_gap_eV": 1.6, "stable_charges": [1, 0, -1], "transition_levels": [{"charges": "+1/0", "above_valence_band_eV": 0.36, "below_conduction_band_eV": 1.24}, {"charges": "0/-1", "above_valence_band_eV": 1.25, "below_conduction_band_eV": 0.35}]}, "ground_state": {"method": "r²SCAN+rVV10", "program": "our DFT code", "energy_above_hull_meV_per_atom": 0, "magnetic_order": "none"}, "notes_on_the_results": {"notes": ["Charges from +1 to −1 were calculated, in a supercell of 55 atoms whose images lie 9.5 Å apart. There, at one mean-value k-point, away from Γ, VASP relaxed ten defect structures with PBEsol, and then, with r²SCAN+rVV10, the best at each charge that the defect held. A relaxation stops, often at its first step in the second functional, once it is predicted to gain under 4 meV more in the first or 8 meV in the second, and that gain is counted. One that runs out of steps may have up to 50 meV left. The size correction (after Kumagai and Oba) uses a static permittivity of 5.2 to 9.4 by axis. Of three sites it is on the one that is lowest at a charge of −1, by 0.67 and 1.35 eV in PBEsol. Its other charges were started only there, and on another site its levels may differ.", "VASP then ran HSE06 on three of the defect's structures and on the perfect cell, with the atoms held. Those are the states that were stable in r²SCAN or might become so, and the hybrid hasn't tested any other charge. The valence-band top is the perfect cell's highest level, moved by r²SCAN's step from its k-point to the true top, and the gap of 1.6 eV is HSE06's by our DFT code.", "As the Fermi level rises through the gap, the defect's charge goes from +1 to 0, then −1. (+1/0) lies 0.36 eV above the valence-band top and 1.24 eV below the conduction-band bottom. (0/−1) lies 1.25 eV above the valence-band top and 0.35 eV below the conduction-band bottom.", "Counting from the valence-band top, the study from r²SCAN+rVV10's energies, in the same gap, has (+1/0) at 0.38 eV; (0/−1) at 1.22 eV.", "At a charge of −1, it has 2 Nb at 1.97 Å, where Br had 2 Nb at 2.55 Å, and lies 0.7 Å off the site. At a charge of 0, with one unpaired electron and 78% of the atoms' spin on two Nb, it has 2 Nb at 1.96 Å, where Br had 2 Nb at 2.55 Å, and lies 0.9 Å off the site. At a charge of +1, it has 2 Nb at 1.93 Å, where Br had 2 Nb at 2.55 Å, and lies 1.0 Å off the site.", "At a charge of 0, HSE06 leaves a force of 0.8 eV/Å, net of any in the perfect cell, on an atom, so that state might gain up to some tenths of an eV by relaxing.", "The remaining notes are on the crystal's structure and ground state.", "At its size, the gap in r²SCAN+rVV10 is typically 20 to 40% too narrow, by our tests, and can be under half the real one."], "on_the_method": {"known_error": "Only two deep acceptors' levels were checked, which were 0.06 and 0.13 eV deeper than measured."}}, "run_times": {"this_property": ["Our DFT code, r²SCAN single point, 2 runs (11 atoms): 9 s (48 k-points) and 15 s (162 k-points) on 4 vCPUs (AMD EPYC).", "Our DFT code, r²SCAN single point with band energies (11 atoms, 5×5×5 k-mesh, bands at 75 k-points): 10 s on 16 vCPUs (AMD EPYC).", "Our DFT code, r²SCAN single point with band energies (11 atoms, 5×5×5 k-mesh, bands at 29 k-points): 16 s on 4 vCPUs (AMD EPYC).", "Our DFT code, HSE06 single point with band energies (11 atoms, 80 k-points, bands at 1 k-point): 41 s on 16 vCPUs (AMD EPYC).", "Our DFT code, r²SCAN single point with band energies (11 atoms, 80 k-points, bands at 4 k-points): 9 s on 4 vCPUs (AMD EPYC).", "Our DFT code, r²SCAN DFPT Γ-point phonons, permittivity and Born charges with their ground state (11 atoms, 5×5×5 k-mesh, further k-points of its own for the field's response): 40 s on 16 vCPUs (AMD EPYC).", "pydefect, finite-size charge corrections, 12 runs: 2 to 4 s each on 4 vCPUs, summing to 30 s.", "Its runs, timed or not, include those on the perfect crystal, and the semilocal search for the defect's structures."]}}